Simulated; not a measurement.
{"formula": "Hg4OF6", "space_group": "P6_3mc", "property": "effective masses", "method": {"name": "r²SCAN without spin–orbit coupling or phonons, as the bare bands' conductivity masses, averaged over each edge's carriers at 300 K", "program": "The DFT code and BoltzTraP2 26.3.1"}, "notes": ["A carrier's mass is the harmonic mean over directions.", "The distance to the next band is the least at one k-point, among the states within 0.1 eV of the edge.", "Spin–orbit coupling on its heavy atoms can change the masses markedly.", "The remaining notes are on the crystal's structure and ground state.", "With spin–orbit coupling a gap in r²SCAN is usually too narrow, so it needn't be nearer the real one than the gap without."], "caution": "Some of these results are doubtful; see the notes after them.", "values": {"electron_mass_mₑ": 0.24, "electron_masses_by_direction_mₑ": {"in the ab plane": 0.22, "along c": 0.29}, "electron_density_of_states_mass_mₑ": 0.23, "effective_density_of_conduction_states_at_300_K_per_cm3": 2.8e+18, "conduction_bottom_at": "Γ", "distance_to_the_next_conduction_band_eV": 3.4, "hole_mass_mₑ": 4.7, "hole_masses_by_direction_mₑ": {"in the ab plane": 5.5, "along c": 3.6}, "hole_density_of_states_mass_mₑ": 6.5, "effective_density_of_valence_states_at_300_K_per_cm3": 4.1e+20, "valence_top_at": "Γ", "distance_to_the_next_valence_band_eV": 0.0}, "structure": {"cell": {"a": 7.768, "c": 6.041}, "sites": [["Hg", "2b", "1/3", "2/3", 0], ["Hg", "6c", 0.1823, 0.8177, 0.474], ["O", "2b", "1/3", "2/3", 0.349], ["F", "6c", 0.1269, 0.8731, 0.0764], ["F", "6c", 0.4613, 0.5387, 0.7495]], "relaxed_in": "r²SCAN", "starting_structure": "a measured one from the Crystallography Open Database"}, "ground_state": {"method": "r²SCAN", "program": "dft", "energy_above_hull_meV_per_atom": 0, "magnetic_order": "none"}, "notes_on_the_results": {"notes": ["Two bands meet at the valence top, to within 5 meV.", "The gap of these bands, 0.66 eV, is well under HSE06's with spin–orbit coupling, 1.65, so a light band's mass is probably too light.", "The remaining notes are on the crystal's structure and ground state.", "At its size, the gap in r²SCAN is typically 20 to 40% too narrow, by our tests, and can be under half the real one."], "on_the_method": {"known_error": "We have no test on bands as narrow as its holes', whose masses depend strongly on the functional, and whose real carriers often hop as small polarons."}}, "run_times": {"this_property": ["r²SCAN single point with band energies, 5 runs (22 atoms, 80 k-points): from 11 s (bands at 24 k-points) to 53 s (bands at 320 k-points) on 16 vCPUs (AMD EPYC), summing to 2.6 min.", "r²SCAN single point with band energies (22 atoms, 80 k-points, bands at 23 k-points): 34 s on 4 vCPUs (AMD EPYC).", "BoltzTraP2, band interpolation and Boltzmann transport (22 atoms, 6 bands, 160 irreducible k-points): 16 s on 4 vCPUs (AMD EPYC).", "Together these used 45 vCPU-minutes."]}}